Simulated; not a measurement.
{"formula": "ZnS", "space_group": "P6_3mc", "property": "barrier to an ion's migration", "of": {"ion": "S", "charge": -2, "mechanism": "vacancy", "path": "the easiest"}, "method": {"name": "HSE06 in a supercell, on paths from nudged elastic bands in the learned potential PET-MAD", "program": "The DFT code, with UPET 0.3.1 and ASE 3.30 for the paths", "known_error": "In our tests on 21 barriers of charged defects in insulators, nearly all of them vacancies, HSE06 missed the measured one by 0.16 eV on average and was too low in 17, where r²SCAN missed by 0.13 eV."}, "notes": ["The barrier is the least energy, above the lowest form of one isolated vacancy, at which the hops that were found join into an endless path. The energy to make the vacancy, its binding to other defects, and zero-point motion are left out.", "The potential's own figures come from structures that the learned potential PET-MAD relaxed and DFT didn't. The potential was trained on r²SCAN, and has no notion of charge.", "HSE06 samples the supercell's whole zone with one special k-point.", "The limiting hop is that of DFT's path, and needn't be the one that sets the potential's own barrier.", "Within one search, any second potential only recalculates the energies, with no atom moved, and its figures aren't given here.", "An element's sites are numbered in the order in which the structure lists them.", "The search follows a limited number of forms and hops, and can miss a lower path.", "Fixed settings of the search for hops, unless a run says otherwise: BFGS relaxes the defect's forms to 0.015 eV/Å or for 150 steps, whichever comes first. Each hop is first relaxed halfway along, in up to 5 of the roomiest ways past the atoms in between. Only hops that may bear on a barrier, and a few more, get a band, by one of those ways. Another way gets one only if its middle lies below that band's top, so a lower way can be missed. A band starts with 5 to 9 images between its ends, and has springs of 1 eV/Å² and the improved tangent. FIRE moves it to 0.3 eV/Å or for 25 steps, and then, with its top image climbing and looser limits for the others, to 0.04 eV/Å or for 80 steps. A band that passes a resting place is split there. A top image that hasn't settled is then moved on its own, by BFGS. A hop is given up if its ends relax to other places, if over 0.12 eV/Å is left on its top image, or if an atom jumps over 2.2 Å between images. In a larger cell BFGS relaxes each form and saddle to 0.01 eV/Å or for 110 steps, with a saddle kept from moving along its band. Any band still running 120 minutes into the search is stopped, and so is any relaxation at 180 minutes.", "Fixed settings of DFT's correction of a hop: it takes up to 10 quasi-Newton steps, which start from the potential's force constants and move no atom over 0.2 Å. They end once the next is predicted to change the energy by under 0.02 eV, or 0.06 after the last that is allowed, and that change is added. A saddle whose first forces reach 0.15 eV/Å (rms) is also tested by a step off it, if any step is left. HSE06 takes its own such steps after the semilocal functional's, from that one's geometry and force constants wherever it has settled the cell.", "The remaining notes are on the crystal's structure and ground state.", "The gap in r²SCAN is typically 20 to 30% too narrow, by our tests."], "caution": "Some of these results are doubtful; see the notes after them.", "values": {"barrier_eV": 1.64, "path_crosses_the_crystal": "in the ab plane", "hops_calculated_in_DFT": [{"between": "S2 and S1", "length_Å": 3.81, "direction": "along ⟨2 −2 1⟩", "saddle_above_the_lowest_form_eV": 1.64}, {"between": "S2 and S3", "length_Å": 3.81, "direction": "along ⟨2 −2 1⟩", "saddle_above_the_lowest_form_eV": 1.64}, {"between": "S1 and S1", "length_Å": 3.81, "direction": "along a", "saddle_above_the_lowest_form_eV": 1.66}, {"between": "S2 and S2", "length_Å": 3.81, "direction": "along a", "saddle_above_the_lowest_form_eV": 1.81}, {"between": "S1 and S3", "length_Å": 3.82, "direction": "along ⟨2 −2 1⟩", "saddle_above_the_lowest_form_eV": 1.82}, {"between": "S3 and S3", "length_Å": 3.81, "direction": "along a", "saddle_above_the_lowest_form_eV": 1.82}], "energy_above_the_lowest_form_eV": {"S2": 0.0, "S1": 0.03, "S3": 0.05}, "neighbours_of_the_moving_ion": {"at_the_limiting_saddle": "1 Zn at 2.21 Å, 4 more Zn at 2.76 to 2.81 Å and 2 S at 3.24 Å", "nearest_other_atom_there": "Zn at 3.83 Å", "nearest_Zn_there_had_they_not_moved": "1.80 Å", "nearest_Zn_when_it_is_on_its_lattice_site": "4 at 2.33 Å"}, "by_the_learned_potential_alone": {"barrier_without_size_correction_eV": null, "energies_along_the_limiting_hop_without_size_correction_eV": [0.04, 0.37, 0.95, 0.58, 0.39, 1.34, 2.05, 1.38, 0.39, 0.61, 0.91, 0.27, 0.0], "limiting_hop_bows_by_Å": 0.5}}, "structure": {"cell": {"a": 3.81, "c": 18.689}, "sites": [["Zn", "2a", 0, 0, 0], ["Zn", "2b", "1/3", "2/3", 0.1668], ["Zn", "2b", "1/3", "2/3", 0.8332], ["S", "2a", 0, 0, 0.1251], ["S", "2b", "1/3", "2/3", 0.2916], ["S", "2b", "1/3", "2/3", 0.9581]], "relaxed_in": "r²SCAN", "starting_structure": "a calculated one from the Materials Project"}, "ground_state": {"method": "r²SCAN", "program": "dft", "energy_above_hull_meV_per_atom": 0, "magnetic_order": "none"}, "notes_on_the_results": {"notes": ["The supercell has 108 atoms and repeats every 11.4 Å, with the crystal's lattice held. The vacancy is made by removing S²⁻, against a uniform background charge, so no polaron goes with it. The lattice is r²SCAN's, and HSE06's own could give another barrier. The potential has no notion of charge, so its own energies may be those of another charge.", "As the potential relaxes it in this supercell, without DFT, the vacancy is lowest at S1. It is 0.04 eV higher at S2 and 0.07 eV higher at S3. As DFT relaxed S1, an atom moved 1.1 Å, so its energy may be another form's. As DFT relaxed S2, an atom moved 1.2 Å, so its energy may be another form's. As DFT relaxed S3, an atom moved 1.1 Å, so its energy may be another form's.", "The potential's figures are counted from its own lowest form, which it puts 0.04 eV below the one that is lowest in HSE06.", "The barrier isn't corrected for the strain between the defect and its periodic copies, which is often worth 0.1 eV. The potential's correction, from a cell of 324 atoms (19.8 Å), wasn't applied, since its energies shift there against each other by up to 0.66 eV, which is more than strain would explain, so the cell's size may matter more than usual.", "In the potential, and before any correction for the cell's size, the limiting hop has a resting place on the way, 1.66 eV below the saddle.", "For comparison, r²SCAN by the DFT code puts the limiting saddle 1.71 eV above the same form of the vacancy, in the same supercell, where HSE06 has 1.64.", "On the vacancy and the saddle as r²SCAN had relaxed them, HSE06 found forces of 0.04 and 0.02 eV/Å (rms), for which the change from relaxing, under 0.02 eV, was only estimated.", "Of 9 candidate hops, the potential has a finished band for 6. Those with no finished band include one from S2 to S3, of 5.39 Å, whose roughly relaxed middle lies at 4.52 eV.", "HSE06's barrier was sought only for the easiest path. In the semilocal functional, the easiest path takes 1.70 eV, and joining hops into one network in all three directions takes 1.85 eV, by a calculation that rests partly on structures which only the potential relaxed.", "The potential's own barrier has no value, since the top of a hop that may decide the barrier changes from 2.00 to 1.35 eV between supercells of 108 and 324 atoms. Taken as they stand, its energies give 2.00 eV in this supercell."]}, "run_times": {"this_property": ["HSE06 single point (12 atoms, 25 k-points): 11 s on 16 vCPUs (AMD EPYC).", "HSE06 single point, 9 runs (107 atoms, 1 k-point, charged cell): 88 s to 2.0 min each on 32 vCPUs (AMD EPYC), summing to 15 min.", "r²SCAN single point (12 atoms, 25 k-points): 7 s on 4 vCPUs (AMD EPYC).", "r²SCAN single point, 39 runs (107 atoms, 1 k-point, charged cell): 14 to 30 s each on 16 vCPUs (AMD EPYC), summing to 13 min.", "The learned potential PET-MAD, relaxations and nudged elastic bands for a vacancy's hops, then single points of the smaller cell in PET-OMat (107 atoms, at least 6 paths, minima and saddles relaxed again with 323 atoms): 14 min on 16 vCPUs (Intel Xeon).", "The learned potential PET-MAD, finite-difference Hessian to precondition DFT's steps, 9 runs (107 atoms): 81 to 95 s each on 4 vCPUs (Intel Xeon), summing to 13 min.", "Together these used 16 vCPU-hours."]}}